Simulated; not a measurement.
{"formula": "TmNiGe2", "space_group": "Cmcm", "property": "surface energy and work function", "of": {"face": "(0 0 1)", "termination": "TmNiGe2, with TmNiGe2 at 2.04 Å beneath it as cut"}, "method": {"name": "r²SCAN on a slab", "program": "our DFT code", "known_error": "In our r²SCAN tests, work functions were 0.2 eV too low on average and up to 0.7 (37 faces of 16 crystals), and five elements' mean surface energies within 21% of measurement; compounds' are untested."}, "notes": ["The slab has no spin, so any moment that Ni would take up at the face is left out.", "The surface stress is rough: in our test on one face of a metal, it went from 0.8 to 1.9 N/m with the mesh and the thickness.", "The cut breaks 17.9 Tm–Ge (3.07 to 3.15 Å), 11.9 Tm–Ni (3.08 Å), 6.0 Ni–Ge (2.37 Å) and 3.0 Ge–Ge (2.46 Å) bonds per nm², for the two new faces together.", "The slab is bare and stoichiometric. A learned potential (PET-OMat) chose its cut and starting positions, from which r²SCAN relaxed it. A reconstruction may have been missed, and no other thickness was tried.", "The remaining notes are on the crystal's structure and ground state.", "A real form can lie above another if it is made at high pressure or temperature. DFT can also misrank two forms, as r²SCAN puts rutile above anatase, and hcp Co above bcc.", "Tm is calculated as trivalent, with its 4f electrons held in the core, so their moment and levels are left out. Its PAW file is pslibrary's, regenerated with an added f projector that was set by agreement with VASP."], "caution": "The crystal's structure or ground state is in some doubt; see the notes after the results.", "values": {"surface_energy_J_per_m2": 1.04, "work_function_eV": 4.18, "tensile_surface_stress_averaged_over_directions_N_per_m": 2.5, "outer_atoms_move_out_from_slab_middle_A": {"Tm": -0.21, "Ni": -0.06, "Ge": 0.12}}, "structure": {"cell": {"a": 3.995, "b": 16.76, "c": 4.079}, "sites": [["Tm", "4c", 0, 0.108, 0.25], ["Ni", "4c", 0, 0.3237, 0.25], ["Ge", "4c", 0, 0.4589, 0.25], ["Ge", "4c", 0, 0.7485, 0.25]], "relaxed_in": "r²SCAN", "starting_structure": "a calculated one from the Materials Project", "slab": {"atoms": 24, "thickness_A": 12.2, "surface_cell": {"a": 3.99, "b": 8.61, "gamma": 103.4}}}, "ground_state": {"method": "r²SCAN", "program": "our DFT code", "energy_above_hull_meV_per_atom": 14, "magnetic_order_without_4f_moments": "none"}, "notes_on_the_results": {"notes": ["The remaining notes are on the crystal's structure and ground state.", "The crystal lies 14 meV per atom above another structure of this formula, one from the Materials Project in space group Immm."]}, "run_times": {"this_property": ["The learned potential PET-OMat, first guess at the structure, which DFT may not use (8 atoms): 8 s on 4 vCPUs (AMD EPYC).", "The learned potential PET-OMat, screening and relaxations of candidate slabs, 3 runs (at most 112 atoms): from 22 s (1 face) to 3.2 min (14 faces) on 16 vCPUs (AMD EPYC), summing to 4.0 min.", "Our DFT code, r²SCAN relaxation in a fixed cell, 3 runs (cell with vacuum): from 16 s (16 atoms, 90 k-points, 4 steps) to 89 s (40 atoms, 28 k-points, 6 steps) on 16 vCPUs (AMD EPYC), summing to 2.8 min.", "Our DFT code, r²SCAN single point, 6 runs: from 22 s (16 atoms, 196 k-points, cell with vacuum) to 2.4 min (40 atoms, 60 k-points, cell with vacuum) on 16 vCPUs (AMD EPYC), summing to 5.3 min.", "Together these used 3.2 vCPU-hours.", "These runs were for 3 cuts of its faces together."]}}